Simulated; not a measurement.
{"formula": "Rb2RuCl6", "space_group": "Fm-3m", "property": "relaxed structure and formation energy", "method": {"name": "r²SCAN+rVV10", "program": "dft"}, "notes": ["A learned potential took the relaxation's first steps, and DFT finished it. No distortion of lower symmetry was looked for, except any that an order of spins or orbitals brings, so the crystal may be unstable against one.", "The hull is built from a list of measured and predicted phases of these elements, in the same method. Most of those were relaxed by a learned potential and then loosely by DFT, which in a few left the potential's cell as it was.", "In our tests the cohesive energies of 22 transition metals missed by 0.4 eV per atom on average, and a compound carries its elements' errors in proportion.", "The formation energy is relative to bcc Rb, hcp Ru and Cl₂ molecules.", "Our list of phases has no other structure of this formula, so none was compared.", "Without a U, the gap in r²SCAN+rVV10 of a compound with moments on an open d shell can be several times too narrow.", "The calculation leaves out spin–orbit coupling, which is strong on Ru, and can change or remove the moments, and with them the order and any gap.", "r²SCAN+rVV10 can choose the wrong magnetic order, or give one to a crystal that really has none."], "caution": "Some of these results are doubtful; see the notes after them.", "values": {"formation_energy_eV_per_atom": -1.579, "energy_above_hull_meV_per_atom": 0, "cohesive_energy_eV_per_atom": 3.38, "band_gap_eV": 0.31, "gap_is_direct": false, "least_direct_gap_eV": 0.46, "density_g_per_cm3": 3.41, "volume_Å3_per_atom": 26.19, "magnetic_order": "ferromagnetic", "kind_of_order_is_decided_in_this_method": false, "net_moment_μB_per_formula_unit": 2.0, "dimensions_of_bonding": 3, "is_polar": false, "nearest_neighbours_Å": {"Ru–Cl": 2.34, "Rb–Cl": 3.47}, "neighbours": {"Rb": "12 Cl at 3.47 Å [RbCl₁₂ cuboctahedron]", "Ru": "6 Cl at 2.34 Å [RuCl₆ octahedron]", "Cl": "1 Ru at 2.34 Å and 4 Rb at 3.47 Å"}, "lowest_mixture_of_other_formulas": [{"formula": "RbRuCl6", "space_group": "C2/c", "share_of_atoms": 0.444, "formation_energy_eV_per_atom": -1.177, "structure_is_from": "our own calculations"}, {"formula": "Rb3Ru2Cl9", "space_group": "P6_3/mmc", "share_of_atoms": 0.389, "formation_energy_eV_per_atom": -1.531, "structure_is_by_analogy": true}, {"formula": "RbCl", "space_group": "Pm-3m", "share_of_atoms": 0.167, "formation_energy_eV_per_atom": -2.282, "structure_is_from": "the Materials Project"}], "energy_above_that_mixture_meV_per_atom": -80}, "structure": {"cell": {"a": 9.806}, "sites": [["Rb", "8c", 0.25, 0.25, 0.25], ["Ru", "4a", 0, 0, 0], ["Cl", "24e", 0.2383, 0, 0]], "relaxed_in": "r²SCAN+rVV10", "before_relaxation": {"source": "a calculated one, made by putting other elements into a structure from the Materials Project or the Crystallography Open Database and relaxing it with the learned potential PET-OMat", "space_group": "Fm-3m", "cell": {"a": 10.193}, "sites": [["Rb", "8c", 0.25, 0.25, 0.25], ["Ru", "4a", 0, 0, 0], ["Cl", "24e", 0.2304, 0, 0]]}}, "notes_on_the_results": {"notes": ["Another state ties with parallel spins, which are shown by convention.", "The RbCl in the mixture lies 5 meV per atom below its usual form, which is in space group Fm-3m (COD 9009736).", "The relaxed crystal is itself among the listed phases, one built by analogy with a form of Rb₂TcCl₆.", "The magnetic order is undecided, since the lowest states are too close to rank with confidence.", "A distortion to a lower symmetry strains the crystal by up to 0.4%, which is averaged out in the structure that is given.", "The band gap is indirect, from a point near k = (0.95, 0.5, 0.05) to Γ. Both edges of the gap belong to the minority spin. The least direct gap within one spin lies at a point near k = (0.59, 0.28, 0.28). Here k is in the reciprocal axes of the conventional cell."], "on_the_method": {"known_error": "On compounds with a large volume per atom in our tests, it missed measured formation enthalpies by 0.06 eV per atom and volumes by 1.7% on average. Its competing phases and elements may have used any of our builds. Put on one zero, their energies agreed within 0.13 meV per atom in nine of ten, but about one magnetic run in fifty ended in another state."}}, "run_times": {"relaxation_and_ground_state": ["The learned potential PET-MAD, first guess at the structure, which DFT may not use (9 atoms): 13 s on 4 vCPUs (AMD EPYC).", "r²SCAN+rVV10 single point, 9 runs (9 atoms, spin-polarised): from 19 s (128 k-points, light settings) to 64 s (7×7×7 k-mesh) on 4 vCPUs (Intel Xeon), summing to 4.7 min.", "r²SCAN+rVV10 single point (18 atoms, 64 k-points, spin-polarised, light settings): 15 s on 16 vCPUs (Intel Xeon).", "r²SCAN+rVV10 relaxation (9 atoms, 6×6×6 k-mesh, spin-polarised, 4 steps): 68 s on 16 vCPUs (Intel Xeon).", "r²SCAN+rVV10 single point, 4 runs (9 atoms): from 7 s (5×5×5 k-mesh, light settings) to 20 s (196 k-points, spin-polarised) on 4 vCPUs (Intel Xeon), summing to 51 s.", "r²SCAN+rVV10 single point, 5 runs (spin-polarised): from 9 s (18 atoms, 54 k-points, light settings) to 90 s (36 atoms, 64 k-points) on 16 vCPUs (Intel Xeon), summing to 4.1 min.", "r²SCAN+rVV10 relaxation, 4 runs (spin-polarised): from 14 s (9 atoms, 108 k-points, 6 steps) to 4.1 min (36 atoms, 64 k-points, 6 steps) on 16 vCPUs (Intel Xeon), summing to 6.1 min.", "r²SCAN+rVV10 single point with band energies, 3 runs (9 atoms, 196 k-points, spin-polarised): from 9 s (bands at 22 k-points) to 23 s (bands at 11 k-points) on 16 vCPUs (Intel Xeon), summing to 55 s.", "Together these used 3.7 vCPU-hours."]}}